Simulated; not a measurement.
{"formula": "Ba3Sc2O5Te", "space_group": "P4/mmm", "property": "lattice thermal conductivity", "of": {"temperature_K": 300}, "method": {"name": "the phonons' Boltzmann equation with three-phonon, four-phonon and isotope scattering, and wave-like tunnelling between branches, on forces from r²SCAN", "program": "The DFT code, phono3py 4.13 and FourPhonon 1.3, with our own scripts for the force constants", "known_error": "In our test of r²SCAN near 300 K on 44 crystals that are bonded in three dimensions, it lay typically 13% above single crystals' measured values and 50% above polycrystals', and one in ten was off by a factor of 2."}, "notes": ["The crystal is taken as perfectly ordered, and any mixing of its elements on one kind of site, as in a solid solution, would usually lower the conductivity, and greatly if their masses differ widely.", "The conductivity is a mean over directions, for the perfect lattice as it is at 0 K, whether or not that survives to this temperature.", "The force constants were fitted to the forces in 80 randomly displaced supercells, with Born charges found by perturbation theory with r²SCAN.", "The strongest bonds set the cubic forces' share, which says little of a loosely held atom.", "The carriers' medians are weighted by the heat that each mode carries, and that of the free path needn't be the product of the other two. These medians follow whichever modes still carry the heat, so more scattering can raise them.", "The carriers' speed along a direction is only its part that way, and the figures that name no direction are of the mean.", "Branches are counted from the lowest at each wavevector.", "The phonons' mesh has 845 wavevectors, and a listed mode's share of the heat is that of all its equivalent wavevectors together. The modes nearest Γ also stand for the longer waves that the mesh misses, so their shares, and those of the lowest frequencies, depend on the mesh.", "Tunnelling between branches is in the conductivity, and is left out of the shares of the heat and of the medians.", "An element's sites are numbered in the order in which the structure lists them.", "Wavevectors q are in the reciprocal axes of the conventional cell.", "The values leave out spin–orbit coupling.", "The remaining notes are on the crystal's structure and ground state.", "The gap in r²SCAN is typically 20 to 30% too narrow, by our tests.", "With spin–orbit coupling a gap in r²SCAN is usually too narrow, so it needn't be nearer the real one than the gap without."], "values": {"conductivity_W_per_m_K": 3.9, "conductivity_by_axis_W_per_m_K": {"a": 4.8, "b": 4.8, "c": 2.1}, "isotopically_pure_conductivity_W_per_m_K": 3.9, "conductivity_in_100_nm_grains_W_per_m_K": 2.9, "conductivity_by_axis_within_one_100_nm_grain_W_per_m_K": {"a": 3.7, "b": 3.7, "c": 1.3}, "frequency_below_which_heat_is_carried_in_100_nm_grains_cm-1": {"50%": 88, "90%": 325}, "percent_of_heat_by_the_lowest_three_branches_in_100_nm_grains": 36, "lattice_thermal_diffusivity_mm2_per_s": 2.1, "isochoric_heat_capacity_MJ_per_m3_K": 1.88, "heat_carriers": {"median_free_path_nm": 17, "median_speed_km_per_s": 2.5, "median_lifetime_ps": 9.1, "percent_of_heat_capacity_that_carries_half_the_heat": 1.8}, "heat_carriers_along_the_best_direction": {"median_speed_km_per_s": 2.0, "median_lifetime_ps": 7.5, "percent_of_heat_capacity_that_carries_half_the_heat": 1.8}, "heat_carriers_along_the_worst_direction": {"median_speed_km_per_s": 1.8, "median_lifetime_ps": 20, "percent_of_heat_capacity_that_carries_half_the_heat": 0.18}, "frequency_below_which_heat_is_carried_cm-1": {"50%": 59, "90%": 304}, "percent_of_heat_by_frequency_cm-1": {"0 to 50": 42, "50 to 100": 24, "100 to 150": 6, "150 to 200": 3, "200 to 250": 7, "250 to 300": 7, "300 to 350": 5, "350 to 400": 2, "over 400": 3}, "percent_of_heat_by_branch": {"1": 16, "2": 15, "3": 20, "4": 5, "5": 4, "6": 3, "7 to 33": 37}, "modes_that_carry_the_most_heat": [{"branch": 3, "at": "q = (1/13, 0, 0)", "equivalent_wavevectors": 4, "frequency_cm-1": 31, "speed_km_per_s": 4.9, "lifetime_ps": 52, "percent_of_heat": 6.2}, {"branch": 3, "at": "q = (0, 0, 1/5)", "equivalent_wavevectors": 2, "frequency_cm-1": 23, "speed_km_per_s": 4.0, "lifetime_ps": 110, "percent_of_heat": 3.8}, {"branch": 1, "at": "q = (1/13, 0, 1/5)", "equivalent_wavevectors": 8, "frequency_cm-1": 21, "speed_km_per_s": 2.4, "lifetime_ps": 77, "percent_of_heat": 3.5}, {"branch": 3, "at": "q = (1/13, 0, 1/5)", "equivalent_wavevectors": 8, "frequency_cm-1": 39, "speed_km_per_s": 4.5, "lifetime_ps": 21, "percent_of_heat": 3.5}, {"branch": 2, "at": "q = (1/13, 0, 0)", "equivalent_wavevectors": 4, "frequency_cm-1": 22, "speed_km_per_s": 3.5, "lifetime_ps": 43, "percent_of_heat": 2.5}, {"branch": 3, "at": "q = (1/13, 1/13, 1/5)", "equivalent_wavevectors": 8, "frequency_cm-1": 53, "speed_km_per_s": 4.6, "lifetime_ps": 12, "percent_of_heat": 1.8}, {"branch": 3, "at": "q = (1/13, 1/13, 0)", "equivalent_wavevectors": 4, "frequency_cm-1": 48, "speed_km_per_s": 4.9, "lifetime_ps": 17, "percent_of_heat": 1.7}, {"branch": 2, "at": "q = (1/13, 0, 1/5)", "equivalent_wavevectors": 8, "frequency_cm-1": 27, "speed_km_per_s": 3.2, "lifetime_ps": 19, "percent_of_heat": 1.5}], "heat_capacity_weighted_anharmonic_linewidth_percent_of_frequency": 2.3, "cubic_forces_at_classical_thermal_displacements_percent_of_harmonic": 15, "four_phonon_percent_of_heat_carrying_phonons_scattering": 10, "tunnelling_percent_of_conductivity": 6}, "structure": {"cell": {"a": 4.211, "c": 11.828}, "sites": [["Ba", "1a", 0, 0, 0], ["Ba", "2g", 0, 0, 0.3321], ["Sc", "2h", 0.5, 0.5, 0.1663], ["O", "1c", 0.5, 0.5, 0], ["O", "4i", 0, 0.5, 0.1886], ["Te", "1d", 0.5, 0.5, 0.5]], "relaxed_in": "r²SCAN", "starting_structure": "a calculated one, made by putting other elements into a structure from the Materials Project or the Crystallography Open Database and relaxing it with the learned potential PET-OMat"}, "ground_state": {"method": "r²SCAN", "program": "dft", "energy_above_hull_meV_per_atom": 0, "magnetic_order": "none"}, "notes_on_the_results": {"notes": ["The conductivity would be 12% higher without four-phonon scattering, and 1% lower in the relaxation-time approximation.", "Our own correction for the longest sound waves, which phono3py's mesh samples poorly, gives 11% of the conductivity.", "The grains' walls are taken to scatter every phonon. The conductivity in grains includes 0.22 W/(m K) of tunnelling, which was calculated again with the walls' scattering added to the modes' widths. The values by axis within one grain include tunnelling.", "Tunnelling isn't calculated again for the mean values without four-phonon scattering and with one isotope of each element, but is held at 0.22 W/(m K).", "By the fitted force constants, the lowest optical mode at Γ is 66 cm⁻¹, moving the atoms mostly perpendicular to c, with 75% of its kinetic energy on Ba (66% on Ba1) and 23% on Te; and the lowest mode of the waves that double the cell, at Z, is 35 cm⁻¹, moving the atoms mostly perpendicular to c, with 72% of its kinetic energy on Ba (41% on Ba1 and 31% on Ba2), 16% on Sc and 12% on O. Under 40 cm⁻¹ the fit can be off by tens of cm⁻¹, and can hide a weak instability. A mode can be low because its atoms are heavy, so these shares needn't show which atom is held most loosely.", "A separate calculation of its harmonic spectrum, by frozen waves, found no imaginary mode at its own wavevectors."]}, "run_times": {"this_property": ["Drawing of randomly displaced supercells: 1 s on 4 vCPUs (AMD EPYC).", "r²SCAN single point, 82 runs: from 10 s (33 atoms, 4 k-points) to 32 s (55 atoms, 4 k-points) on 4 vCPUs (AMD EPYC), summing to 25 min.", "r²SCAN single point, 2 runs (55 atoms, 2×2×2 k-mesh): 13 s each on 16 vCPUs (AMD EPYC).", "r²SCAN DFPT permittivity and Born charges with their ground state (11 atoms, 100 k-points, further k-points of its own for the field's response): 16 s on 16 vCPUs (AMD EPYC).", "phono3py and FourPhonon, phonon Boltzmann transport with three-phonon scattering and randomly sampled four-phonon processes, after a fit of force constants to given forces (11 atoms, 845 three-phonon q-points): 4.5 min on 16 vCPUs (Intel Xeon).", "Together these used 3.0 vCPU-hours."]}}